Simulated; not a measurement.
{"formula": "Co3Cr3Sb2O16", "space_group": "P1", "property": "relaxed structure and formation energy", "method": {"name": "r²SCAN+U (U = 2.3 eV on Co and 1 eV on Cr)", "program": "dft", "known_error": "On oxides and halides with a U in our tests, it missed measured formation enthalpies by 0.03 eV per atom and volumes by 1% on average. Its competing phases and elements may have used any of our builds. Put on one zero, their energies agreed within 0.13 meV per atom in nine of ten, but about one magnetic run in fifty ended in another state."}, "notes": ["A learned potential took the relaxation's first steps, and DFT finished it. No distortion of lower symmetry was looked for, except any that an order of spins or orbitals brings, so the crystal may be unstable against one.", "The values with spin–orbit coupling rest on a further run, with no atom moved and the spins started along c. All the others leave it out.", "The hull is built from a list of measured and predicted phases of these elements, in the same method. Most of those were relaxed by a learned potential and then loosely by DFT, which in a few left the potential's cell as it was.", "The energies of the metals with a U, and of O₂, F₂ and Cl₂, each have a shift that is fitted to measured formation enthalpies.", "A label such as Co1 counts that element's sites, in the structure's order.", "The formation energy is relative to Co's fitted energy, Cr's fitted energy, rhombohedral Sb and O₂'s fitted energy.", "In our tests on oxides, the gap in r²SCAN with a U missed measured ones by 0.5 eV on average, and was about as often too wide as too narrow.", "r²SCAN+U can choose the wrong magnetic order, or give one to a crystal that really has none."], "caution": "Some of these results are doubtful; see the notes after them.", "structure": {"cell": {"a": 5.689, "b": 5.705, "c": 9.13, "alpha": 88.79, "beta": 88.94, "gamma": 60.29}, "sites": [["Co", "1a", 0, 0, 0], ["Co", "1a", 0.0047, 0.5064, -0.0016], ["Co", "1a", 0.8257, 0.3345, 0.4947], ["Cr", "1a", 0.33, 0.831, 0.4883], ["Cr", "1a", 0.3397, 0.3334, 0.5098], ["Cr", "1a", 0.5018, -0.0024, 0.992], ["Sb", "1a", 0.5234, 0.4953, 0.7756], ["Sb", "1a", 0.8434, 0.8192, 0.2722], ["O", "1a", 0.0054, -0.007, 0.3892], ["O", "1a", 0.0098, 0.4858, 0.3833], ["O", "1a", 0.1387, 0.6844, 0.1183], ["O", "1a", 0.1604, 0.1644, 0.0951], ["O", "1a", 0.1636, 0.1686, 0.5883], ["O", "1a", 0.2131, 0.6452, 0.6272], ["O", "1a", 0.3483, 0.3283, 0.8931], ["O", "1a", 0.3431, 0.8382, 0.8877], ["O", "1a", 0.4962, 0.4918, 0.3898], ["O", "1a", 0.5063, 0.9904, 0.3894], ["O", "1a", 0.653, 0.6467, 0.6141], ["O", "1a", 0.6536, 0.1985, 0.626], ["O", "1a", 0.6865, 0.6885, 0.1177], ["O", "1a", 0.6947, 0.1285, 0.1199], ["O", "1a", 0.8527, 0.836, 0.8943], ["O", "1a", 0.8593, 0.329, 0.8833]], "relaxed_in": "r²SCAN+U (U = 2.3 eV on Co and 1 eV on Cr)", "before_relaxation": {"source": "a calculated one from the Materials Project", "space_group": "P1", "cell": {"a": 5.687, "b": 5.697, "c": 9.12, "alpha": 89.19, "beta": 88.97, "gamma": 60.13}, "sites": [["Co", "1a", 0, 0, 0], ["Co", "1a", 0.0004, 0.5108, 0], ["Co", "1a", 0.8248, 0.3389, 0.4964], ["Cr", "1a", 0.3297, 0.8344, 0.4912], ["Cr", "1a", 0.338, 0.3394, 0.5089], ["Cr", "1a", 0.5034, 0.004, 0.9948], ["Sb", "1a", 0.521, 0.5003, 0.7776], ["Sb", "1a", 0.8411, 0.8259, 0.2736], ["O", "1a", 0.0048, 0.0006, 0.3891], ["O", "1a", 0.009, 0.4901, 0.3849], ["O", "1a", 0.1363, 0.6861, 0.1177], ["O", "1a", 0.1594, 0.1734, 0.0894], ["O", "1a", 0.1605, 0.175, 0.5892], ["O", "1a", 0.2112, 0.6512, 0.6283], ["O", "1a", 0.343, 0.3334, 0.8928], ["O", "1a", 0.3426, 0.8412, 0.8902], ["O", "1a", 0.4992, 0.4959, 0.3898], ["O", "1a", 0.5034, 0.9969, 0.3904], ["O", "1a", 0.6539, 0.6498, 0.6155], ["O", "1a", 0.6553, 0.2023, 0.6263], ["O", "1a", 0.6873, 0.6862, 0.1197], ["O", "1a", 0.6899, 0.1296, 0.1214], ["O", "1a", 0.8467, 0.8342, 0.8939], ["O", "1a", 0.8589, 0.3294, 0.885]]}}, "values": {"formation_energy_eV_per_atom": -1.5, "energy_above_hull_meV_per_atom": 167, "band_gap_eV": 0.61, "gap_is_direct": false, "least_direct_gap_eV": 0.71, "density_g_per_cm3": 5.37, "volume_Å3_per_atom": 10.72, "magnetic_order": "ferromagnetic", "kind_of_order_is_decided_in_this_method": false, "net_moment_μB_per_formula_unit": 7.0, "formation_energy_with_spin_orbit_eV_per_atom": -1.497, "band_gap_with_spin_orbit_eV": 0.61, "dimensions_of_bonding": 3, "is_polar": true, "nearest_neighbours_Å": {"Cr–O": 1.81, "Co–O": 1.83, "Sb–O": 1.93}, "neighbours": {"Co1 and Co2": "6 O at 1.83 to 1.97 Å [CoO₆ octahedron, angles 80 to 100°]", "Co3": "6 O at 1.88 to 1.96 Å [CoO₆ octahedron, angles 79 to 99°]", "Cr1, Cr2 and Cr3": "6 O at 1.81 to 2.04 Å [CrO₆ octahedron, uneven bonds, angles 79 to 103°]", "Sb1 and Sb2": "6 O at 1.93 to 2.06 Å [SbO₆ octahedron, angles 76 to 96°]", "O1, O2, O7, O8, O11, O12, O13 and O14": "1 Cr at 1.85 to 2.01 Å, 1 Co at 1.86 to 1.97 Å and 1 Sb at 1.93 to 2.06 Å", "O3 and O16": "2 Co at 1.89 to 1.94 Å and 1 Sb at 1.94 to 2.02 Å", "O4 and O15": "2 Co at 1.83 to 1.90 Å and 1 Cr at 1.92 to 1.94 Å", "O5 and O9": "2 Cr at 1.81 to 1.92 Å and 1 Co at 1.88 to 1.90 Å", "O6 and O10": "2 Cr at 1.87 to 2.04 Å and 1 Sb at 1.97 to 2.06 Å"}, "shortest_distances_of_other_pairs_Å": {"Co–Cr": 2.77, "Co–Co": 2.8, "Cr–Cr": 2.81, "Co–Sb": 2.96, "Cr–Sb": 3.0}, "lowest_mixture_of_other_formulas": [{"formula": "CoCrO4", "space_group": "Cmcm", "share_of_atoms": 0.583, "formation_energy_eV_per_atom": -1.587, "structure_is_from": "the Materials Project"}, {"formula": "CoSb2O6", "space_group": "P4_2/mnm", "share_of_atoms": 0.25, "formation_energy_eV_per_atom": -1.635, "structure_is_from": "the Materials Project"}, {"formula": "CrSbO4", "space_group": "I4_1md", "share_of_atoms": 0.167, "formation_energy_eV_per_atom": -1.996, "structure_is_by_analogy": true}], "energy_above_that_mixture_meV_per_atom": 167}, "notes_on_the_results": {"notes": ["Another state ties with parallel spins, which are shown by convention.", "Through their 6 O, Co1 and Co2 each share edges with 2 Co, 2 Cr and 1 Sb, and corners with 2 Sb. Through its 6 O, Co3 shares edges with 4 Cr and 1 Sb, and corners with 2 Sb. Through their 6 O, Cr1 and Cr2 each share edges with 2 Co, 2 Cr and 1 Sb, and corners with 2 Sb. Through its 6 O, Cr3 shares edges with 4 Co and 1 Sb, and corners with 2 Sb. Through its 6 O, Sb1 shares edges with 1 Co and 2 Cr, and corners with 4 Co and 2 Cr. Through its 6 O, Sb2 shares edges with 2 Co and 1 Cr, and corners with 2 Co and 4 Cr.", "Without a learned potential's first steps, DFT ends in a similar structure, which isn't clearly lower.", "No other structure of this formula was found to lie lower.", "The magnetic order is undecided, since the lowest states are too close to rank with confidence.", "Occupations of the d shells' natural orbitals, out of 1 for each spin, with U = 2.3 eV on Co and 1 eV on Cr: Co1, majority 1.00, 0.99 × 2, 0.56, 0.55 and minority 0.99 × 2, 0.47, 0.32, 0.22; Co2, majority 0.99 × 2, 0.98, 0.36, 0.33 and minority 0.99 × 2, 0.98, 0.35, 0.30; Co3, majority 0.99, 0.98 × 2, 0.36, 0.33 and minority 0.99 × 3, 0.33, 0.30; Cr1, majority 0.97, 0.96, 0.43, 0.41, 0.37 and minority 0.32, 0.31, 0.19, 0.13, 0.12. Other sites are left out.", "The electrons with a U may settle in several states, and this is the lowest that a search found in this cell.", "The band gap is indirect, from a point near k = (0.4, 0.58, 0.36) to the zone-boundary point k = (0, 0.5, 0). Both edges of the gap belong to the majority spin. The least direct gap within one spin lies at the zone-boundary point k = (0, 0.5, 0). Here k is in the reciprocal axes of the conventional cell."]}, "run_times": {"relaxation_and_ground_state": ["The learned potential PET-OMat, first guess at the structure, which DFT may not use (24 atoms): 15 s on 4 vCPUs (AMD EPYC).", "r²SCAN+U single point, 131 runs: from 13 s (24 atoms, 24 k-points, spin-polarised, light settings) to 6.9 min (24 atoms, 108 k-points, spin-polarised, light settings) on 16 vCPUs, summing to 3.7 h.", "r²SCAN+U search for the lowest filling of the orbitals, 6 runs (24 atoms, 12 k-points, spin-polarised, light settings): 1.8 to 39 min each on 4 vCPUs (AMD EPYC), summing to 1.9 h.", "r²SCAN+U search for the lowest filling of the orbitals (48 atoms, 9 k-points, spin-polarised, light settings): 2.3 min on 16 vCPUs (AMD EPYC).", "r²SCAN+U single point, 17 runs (spin-polarised): from 57 s (24 atoms, 32 k-points) to 7.5 min (48 atoms, 40 k-points, light settings) on 16 vCPUs (AMD EPYC), summing to 64 min.", "r²SCAN+U relaxation, 18 runs (spin-polarised): from 52 s (24 atoms, 75 k-points, 3 steps) to 11 min (48 atoms, 84 k-points, 10 steps) on 16 vCPUs, summing to 84 min.", "r²SCAN+U relaxation (48 atoms, 45 k-points, spin-polarised, 10 steps): 49 min on 16 vCPUs (AMD EPYC).", "r²SCAN+U single point with band energies, 3 runs (24 atoms, spin-polarised): from 31 s (60 k-points, bands at 16 k-points) to 2.7 min (168 k-points, bands at 275 k-points) on 16 vCPUs (AMD EPYC), summing to 4.9 min.", "r²SCAN+U+SOC single point with band energies (24 atoms, 60 k-points, bands at 16 k-points): 2.3 min on 16 vCPUs (AMD EPYC).", "Together these used 122 vCPU-hours."]}}